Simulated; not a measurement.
{"formula": "NbRuPd", "space_group": "Cmcm", "property": "electric field gradients and quadrupole couplings", "method": {"name": "r²SCAN", "program": "our DFT code", "known_error": "In our tests on 74 crystals, 83 quadrupole couplings of various elements lay typically 10% from the measured ones, and within 25% four times in five, though small ones can be far off."}, "notes": ["The gradients are for atoms at rest. Vzz is the tensor's principal value of largest size. A coupling is the size of eQVzz/h, for the isotope's tabulated quadrupole moment Q (Stone, IAEA, INDC(NDS)-0833, 2021).", "The gradient at Pd is what is left of large parts that cancel. In our repeats of gradients over 0.3 × 10²¹ V/m² that passed our other checks, our DFT code's and VASP's sizes differed by over a quarter at 3 of 36 sites of Pd and 12 of 55 of Pt."], "caution": "Some of these results are doubtful; see the notes after them.", "structure": {"cell": {"a": 3.124, "b": 13.705, "c": 4.311}, "sites": [["Nb", "4c", 0, 0.0948, 0.25], ["Ru", "4c", 0, 0.4324, 0.25], ["Pd", "4c", 0, 0.7616, 0.25]], "relaxed_in": "r²SCAN", "starting_structure": "a calculated one from the Alexandria database"}, "values": {"sites": {"Nb": {"Vzz_1e21_V_per_m2": 1.28, "asymmetry": 0.39, "Vzz_axis": "along c", "isotope": "93Nb", "quadrupole_coupling_size_MHz": 9.91, "highest_NQR_line_MHz": 1.63}, "Ru": {"Vzz_1e21_V_per_m2": -5.55, "asymmetry": 0.53, "isotope": "101Ru", "quadrupole_coupling_size_MHz": 61.8, "highest_NQR_line_MHz": 17.7}, "Pd": {"Vzz_1e21_V_per_m2": 5.94, "asymmetry": 0.18, "isotope": "105Pd", "quadrupole_coupling_size_MHz": 94.8, "highest_NQR_line_MHz": 28.3}}}, "ground_state": {"method": "r²SCAN", "program": "our DFT code", "energy_above_hull_meV_per_atom": 63, "magnetic_order": "none"}, "notes_on_the_results": {"notes": ["By Löwdin's projections, Nb's d orbitals hold 4.12 electrons, and dxy + dx²−y² − (dxz + dyz)/2 − dz² is +0.04, with z along the axis of Vzz. These counts move charge from anions to cations, so they compare only between sites with like neighbours, and to about 0.03 electron. A positive imbalance makes Vzz more positive, but uneven p orbitals, which aren't counted, often outweigh it.", "At Ru and Pd, a coarser mesh of k-points may change the gradient by up to a quarter, or by 0.04 × 10²¹ V/m² where it is small."]}, "run_times": {"this_property": ["Our DFT code, r²SCAN single point with electric field gradients (6 atoms, 4,480 k-points): 19 s on 16 vCPUs (AMD EPYC).", "Our DFT code, r²SCAN single point with electric field gradients (6 atoms, 1,980 k-points): 35 s on 4 vCPUs (AMD EPYC).", "Our DFT code, r²SCAN single point (6 atoms, 960 k-points): 31 s on 4 vCPUs (AMD EPYC).", "Together these used 9.5 vCPU-minutes."]}}